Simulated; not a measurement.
{"formula": "KAmBr3", "space_group": "Cmcm", "property": "orbital make-up of the electronic states", "method": {"name": "r²SCAN+rVV10, with Löwdin's projections of the states", "program": "our DFT code", "known_error": "In our tests on 61 crystals, our DFT code and VASP agreed within 0.05 eV on a centre and 1 point on a share nine times in ten, but another choice of orbitals often changes a share by 10 to 60% of itself, and typically moves a centre by 0.1 eV, or by 0.3 for an early metal's d and 0.7 for a metal's p."}, "notes": ["Our DFT code projects the states on free atoms' orbitals, made orthogonal by Löwdin's method, and our own script averages over energy, so counts and shares are approximate.", "A shell's centre is the mean energy of the middle 80% of its filled states, over all its element's atoms, and its marks are the means around their 10% and 90% points. Its count includes its share of the bonds, so a formally empty shell has one too.", "Energies are from the valence-band top, and states are counted down to −12 eV, or −17 for K 3p, Am 6d and Br 4p. A shell may have gaps between its marks, so its centre is a mean and needn't be a level. Weight in a distant band can pull a mark far out, and the centre too.", "In reality the 5f states of Am are much changed by spin–orbit coupling and by correlation, which are left out, so their figures are only a rough guide.", "The shares of the highest filled and the lowest empty state are means over any states that are degenerate with them. Those within 0.3 eV can differ, since a flatter band nearby can outweigh that state.", "The rest of the states lies in shells that aren't named, such as most elements' outer s, or in no orbital, as between the atoms. Most metals' empty p shells aren't projected on, so their neighbours' counts and shares take in part of that weight.", "The d shell of Am is wide enough to take in part of the neighbours' states, so its weight in the filled states can be too high.", "These states are calculated without spin–orbit coupling, which would split Br 4p.", "The remaining notes are on the crystal's structure and ground state.", "Nearly all the compounds of Am from which the hull is built are copies of like elements' compounds, so a missing competing phase is likelier than usual.", "In our tests against measurement, r²SCAN bound trivalent americium too weakly, by about 0.8 eV for each Am atom, and tetravalent by 0.4. So it can make americium divalent where it really isn't.", "r²SCAN puts the filled 5f levels of americium too high and the empty ones too low, so the real gap may be much wider than r²SCAN's, as it was by 1.5 to 2 eV in our tests of three dioxides.", "The ground state's two gaps alone don't show whether spin–orbit coupling has inverted the bands.", "With spin–orbit coupling a gap in r²SCAN+rVV10 is usually too narrow, unless the bands are inverted, so it needn't be nearer the real one than the gap without.", "r²SCAN+rVV10 can choose the wrong magnetic order, or give one to a crystal that really has none."], "caution": "The crystal's structure or ground state is in some doubt; see the notes after the results.", "values": {"filled_shells": {"K 3p": {"electrons_per_atom": 6.0, "centre_eV": -15.34, "lower_mark_eV": -15.4, "upper_mark_eV": -15.3}, "Am 6d": {"electrons_per_atom": 1.3, "centre_eV": null, "lower_mark_eV": null, "upper_mark_eV": -4.1}, "Am 5f": {"electrons_per_atom": 7.0, "centre_eV": -0.24, "lower_mark_eV": -0.4, "upper_mark_eV": -0.1}, "Br 4p": {"electrons_per_atom": 5.4, "centre_eV": -4.64, "lower_mark_eV": -5.4, "upper_mark_eV": -4.0}}, "shares_within_0.3_eV_of_the_valence_band_top_percent": {"Am 5f": 97, "Br 4p": 2, "Am 6d": 1, "the rest": 1}, "shares_within_0.3_eV_of_the_conduction_band_bottom_percent": {"Am 6d": 72, "Br 4p": 4, "Am 5f": 1, "the rest": 23}, "shares_of_the_highest_filled_state_percent": {"Am 5f": 93, "Br 4p": 7}, "shares_of_the_lowest_empty_state_percent": {"Am 6d": 75, "Br 4p": 3, "the rest": 22}, "other_spins_edge_below_the_valence_band_top_eV": 3.7, "other_spins_edge_above_the_conduction_band_bottom_eV": 0.61, "top_and_bottom_have_opposite_spins": false}, "structure": {"cell": {"a": 4.336, "b": 14.121, "c": 10.991}, "sites": [["K", "4c", 0, 0.2505, 0.25], ["Am", "4a", 0, 0, 0], ["Br", "4c", 0, 0.9198, 0.25], ["Br", "8f", 0, 0.3595, 0.5624]], "relaxed_in": "r²SCAN+rVV10", "starting_structure": "a guess, made by putting other elements into another crystal's structure, with its cell estimated from like compounds, by learned potentials and a fit to DFT's volumes"}, "ground_state": {"method": "r²SCAN+rVV10", "program": "our DFT code", "energy_above_hull_meV_per_atom": 35, "magnetic_order": "ferromagnetic", "kind_of_order_is_decided_in_this_method": false}, "notes_on_the_results": {"notes": ["Part of Am 6d lies far down, among the s bands, which pull its lower mark down to −16.8 eV, and can pull its centre too, which comes out at −7.01 eV, so neither is given as a value.", "The highest energy at which K 3p holds most of the states is −15.20 eV, and the next band begins 9.20 eV above that.", "The remaining notes are on the crystal's structure and ground state.", "The magnetic order is undecided, since the lowest states are too close to rank with confidence.", "The gap depends on the order: in r²SCAN+rVV10 and on the same k-points, another state, with opposed spins and no net moment, has a gap that is 0.12 eV wider."]}, "run_times": {"this_property": ["Our DFT code, r²SCAN+rVV10 single point with density of states (10 atoms, 147 k-points, 980-point k-mesh for the density of states, spin-polarised): 4.4 min on 16 vCPUs (Intel Xeon)."]}}